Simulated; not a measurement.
{"formula": "V6AuSn", "space_group": "Amm2", "property": "magnetic moments under pressure", "method": {"name": "r²SCAN, from cells of slightly less and more volume with the shape and atoms relaxed, at 0 K", "program": "dft", "known_error": "In our tests of r²SCAN on three strongly magnetic metals, the net moment's fall with pressure was within 12% of the measured one in two of them, but three times too small in YFe₂, and in 29 crystals whose d ln m/d ln V was 1 or more, another meta-GGA found no magnetic order in half, and typically differed by a factor of two in the rest."}, "notes": ["r²SCAN can give V, Cr or Mn moments that are too large, or that the real metal lacks, and may then make it far too soft. In one test, on ten metals in which a third or more of the atoms were of those elements and had at least 1 μB, three bulk moduli were 24 to 43% below the measured ones, and the rest within 18%.", "The values leave out spin–orbit coupling.", "The remaining notes are on the crystal's structure and ground state.", "r²SCAN can give a metal moments that are too large, or that the real one lacks, and can choose the wrong order.", "r²SCAN's large moments on V made several metals' volumes over 5% too large in our tests."], "caution": "The crystal's structure or ground state is in some doubt; see the notes after the results.", "values": {"log_moment_slope_with_log_volume": 2.48, "hydrostatic_bulk_modulus_GPa": 137}, "structure": {"cell": {"a": 4.425, "b": 5.919, "c": 9.284}, "sites": [["V", "2a", 0, 0, 0], ["V", "2b", 0.5, 0, 0.2587], ["V", "4d", 0, 0.2391, 0.2244], ["V", "4e", 0.5, 0.2427, 0.0358], ["Au", "2a", 0, 0, 0.4716], ["Sn", "2b", 0.5, 0, 0.7869]], "relaxed_in": "r²SCAN", "starting_structure": "a calculated one from the Alexandria database"}, "ground_state": {"method": "r²SCAN", "program": "dft", "energy_above_hull_meV_per_atom": 45, "magnetic_order": "antiferromagnetic"}, "notes_on_the_results": {"notes": ["With 2% less and more volume (steps of 0.02 in ln V), and the shape and atoms relaxed, in the same magnetic order, the pressure changes by +2.86 and −2.60 GPa, which is a bulk modulus of 137 GPa. Each 1% of volume changes a by 0.28%, b by 0.29% and c by 0.42%.", "The integral of the spin density's size, which is 1.01 μB per atom, changes by −5.11% when squeezed and by +4.83% when stretched, so d ln m/d ln V is 2.48.", "The remaining notes are on the crystal's structure and ground state.", "The crystal's relaxation moved far from the starting structure.", "Against the structure on which the magnetic orders were first compared, the lowest one's relaxation strains the crystal by up to 4.5% and shifts atoms by up to 0.20 Å."]}, "run_times": {"this_property": ["r²SCAN relaxation in a fixed cell, 7 runs (16 atoms, 378 k-points, spin-polarised): from 72 s (2 steps) to 3.5 min (3 steps) on 16 vCPUs, summing to 19 min."]}}